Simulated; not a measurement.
{"formula": "NaHoGeO4", "space_group": "Pnma", "property": "infrared spectrum", "method": {"name": "r²SCAN, from the harmonic vibrations at Γ and the Born charges", "program": "our DFT code", "known_error": "In our tests of r²SCAN on 200 measured infrared and Raman lines of 41 crystals, half of the frequencies were within 1.6% and nine in ten within 7%, soft ones worst, but no intensity was compared with a measurement; none of those tests used our PAW files with 4f in the core."}, "notes": ["By symmetry, the optical modes are 11Ag + 7B1g + 11B2g + 7B3g, seen in Raman spectra alone; 13B1u + 9B2u + 13B3u, seen in infrared spectra alone; and 10Au, seen in neither.", "Only a few kinds of bond are examined in naming a mode's motion, so it may also stretch others.", "The lines are at their harmonic, transverse frequencies. Stability away from Γ wasn't calculated. Intensities are areas, averaged over directions and for a mole of the formula as it's written. A relative one has the largest as 100, and is null where symmetry forbids the line. Brackets give the direction of the field that is absorbed. Only the main shares of the kinetic energy are given.", "The remaining notes are on the crystal's structure and ground state.", "Ho is calculated as trivalent, with its 4f electrons held in the core, so their moment and levels are left out. Its PAW file is pslibrary's, regenerated with an added f projector that was set by agreement with VASP.", "The gap in r²SCAN is usually too narrow, but the 4f levels that are left out, above all Pr's and Tb's, can really lie inside a wide gap, and make the real one narrower still."], "structure": {"cell": {"a": 11.363, "b": 6.406, "c": 5.252}, "sites": [["Na", "4a", 0, 0, 0], ["Ho", "4c", 0.2229, 0.25, 0.4959], ["Ge", "4c", 0.403, 0.25, 0.0552], ["O", "4c", 0.046, 0.25, 0.3247], ["O", "4c", 0.3897, 0.25, 0.7276], ["O", "8d", 0.1738, 0.5416, 0.7089]], "relaxed_in": "r²SCAN", "starting_structure": "a measured one from the Crystallography Open Database"}, "values": {"infrared_active_lines": 35, "strongest_line_cm-1": 649, "its_intensity_km_per_mol": 543, "total_intensity_km_per_mol": 3957, "highest_polar_longitudinal_frequency_cm-1": 859, "lines": [{"frequency_cm-1": 62, "symmetry": "B3g", "relative_intensity": null, "raman_active": true, "kinetic_energy": "Ho 75%"}, {"frequency_cm-1": 69, "symmetry": "Ag", "relative_intensity": null, "raman_active": true, "kinetic_energy": "Ho 71%"}, {"frequency_cm-1": 86, "symmetry": "Au", "relative_intensity": null, "raman_active": false, "kinetic_energy": "Na 34%, Ho 32%, Ge 21%"}, {"frequency_cm-1": 107, "symmetry": "B1g", "relative_intensity": null, "raman_active": true, "kinetic_energy": "Ho 54%, Ge 34%"}, {"frequency_cm-1": 109, "symmetry": "Ag", "relative_intensity": null, "raman_active": true, "kinetic_energy": "Ho 70%, Ge 21%"}, {"frequency_cm-1": 111, "symmetry": "B2u (∥ b)", "relative_intensity": 2, "raman_active": false, "kinetic_energy": "Na 77%"}, {"frequency_cm-1": 111, "symmetry": "B2g", "relative_intensity": null, "raman_active": true, "kinetic_energy": "Ho 74%, Ge 17%"}, {"frequency_cm-1": 116, "symmetry": "B3u (∥ a)", "relative_intensity": 0, "raman_active": false, "kinetic_energy": "Ge 39%, Ho 32%, O 17%"}, {"frequency_cm-1": 124, "symmetry": "B1u (∥ c)", "relative_intensity": 0, "raman_active": false, "kinetic_energy": "Ho 83%"}, {"frequency_cm-1": 127, "symmetry": "Au", "relative_intensity": null, "raman_active": false, "kinetic_energy": "Na 61%, Ge 20%"}, {"frequency_cm-1": 135, "symmetry": "B2g", "relative_intensity": null, "raman_active": true, "kinetic_energy": "Ho 64%, O 21%, Ge 15%"}, {"frequency_cm-1": 136, "symmetry": "Au", "relative_intensity": null, "raman_active": false, "kinetic_energy": "O 39%, Ho 30%, Na 19%"}, {"frequency_cm-1": 138, "symmetry": "B3u (∥ a)", "relative_intensity": 0, "raman_active": false, "kinetic_energy": "Ho 58%, Na 20%"}, {"frequency_cm-1": 152, "symmetry": "B2u (∥ b)", "relative_intensity": 14, "raman_active": false, "kinetic_energy": "Na 29%, Ho 29%, Ge 23%"}, {"frequency_cm-1": 157, "symmetry": "B1u (∥ c)", "relative_intensity": 4, "raman_active": false, "kinetic_energy": "Ho 43%, Ge 25%, Na 19%"}, {"frequency_cm-1": 160, "symmetry": "B3g", "relative_intensity": null, "raman_active": true, "kinetic_energy": "O 66%, Ge 29%"}, {"frequency_cm-1": 162, "symmetry": "B1g", "relative_intensity": null, "raman_active": true, "kinetic_energy": "O 78%, Ge 17%", "motion": "turns GeO₄ groups"}, {"frequency_cm-1": 167, "symmetry": "B3u (∥ a)", "relative_intensity": 9, "raman_active": false, "kinetic_energy": "Na 88%"}, {"frequency_cm-1": 170, "symmetry": "B1u (∥ c)", "relative_intensity": 0, "raman_active": false, "kinetic_energy": "Na 96%"}, {"frequency_cm-1": 174, "symmetry": "Ag", "relative_intensity": null, "raman_active": true, "kinetic_energy": "Ge 38%, O 36%, Ho 26%", "motion": "shifts GeO₄ groups"}, {"frequency_cm-1": 176, "symmetry": "B1g", "relative_intensity": null, "raman_active": true, "kinetic_energy": "O 50%, Ho 34%, Ge 16%"}, {"frequency_cm-1": 179, "symmetry": "B3g", "relative_intensity": null, "raman_active": true, "kinetic_energy": "O 60%, Ge 25%, Ho 16%"}, {"frequency_cm-1": 186, "symmetry": "B2g", "relative_intensity": null, "raman_active": true, "kinetic_energy": "Ge 50%, O 29%, Ho 20%", "motion": "shifts GeO₄ groups"}, {"frequency_cm-1": 197, "symmetry": "Au", "relative_intensity": null, "raman_active": false, "kinetic_energy": "Na 54%, O 40%"}, {"frequency_cm-1": 197, "symmetry": "B2u (∥ b)", "relative_intensity": 0, "raman_active": false, "kinetic_energy": "Na 69%, O 22%"}, {"frequency_cm-1": 198, "symmetry": "B1u (∥ c)", "relative_intensity": 0, "raman_active": false, "kinetic_energy": "Ge 61%, O 25%", "motion": "shifts GeO₄ groups"}, {"frequency_cm-1": 206, "symmetry": "B2u (∥ b)", "relative_intensity": 0, "raman_active": false, "kinetic_energy": "O 54%, Na 41%"}, {"frequency_cm-1": 211, "symmetry": "Au", "relative_intensity": null, "raman_active": false, "kinetic_energy": "Na 63%, O 33%"}, {"frequency_cm-1": 212, "symmetry": "Ag", "relative_intensity": null, "raman_active": true, "kinetic_energy": "Ge 48%, Ho 27%, O 25%", "motion": "shifts GeO₄ groups"}, {"frequency_cm-1": 226, "symmetry": "B2g", "relative_intensity": null, "raman_active": true, "kinetic_energy": "Ge 52%, Ho 27%, O 21%", "motion": "shifts GeO₄ groups"}, {"frequency_cm-1": 232, "symmetry": "B3u (∥ a)", "relative_intensity": 15, "raman_active": false, "kinetic_energy": "Ho 41%, O 23%, Ge 22%"}, {"frequency_cm-1": 237, "symmetry": "B1u (∥ c)", "relative_intensity": 23, "raman_active": false, "kinetic_energy": "Na 60%, O 25%"}, {"frequency_cm-1": 251, "symmetry": "B2u (∥ b)", "relative_intensity": 16, "raman_active": false, "kinetic_energy": "Na 70%, O 26%"}, {"frequency_cm-1": 252, "symmetry": "B3u (∥ a)", "relative_intensity": 4, "raman_active": false, "kinetic_energy": "Na 63%, Ge 17%"}, {"frequency_cm-1": 253, "symmetry": "B3g", "relative_intensity": null, "raman_active": true, "kinetic_energy": "O 99%", "motion": "bends GeO₄ groups"}, {"frequency_cm-1": 256, "symmetry": "Au", "relative_intensity": null, "raman_active": false, "kinetic_energy": "Na 62%, O 26%"}, {"frequency_cm-1": 271, "symmetry": "B3u (∥ a)", "relative_intensity": 13, "raman_active": false, "kinetic_energy": "Na 80%, O 17%"}, {"frequency_cm-1": 281, "symmetry": "B1u (∥ c)", "relative_intensity": 6, "raman_active": false, "kinetic_energy": "Na 88%"}, {"frequency_cm-1": 283, "symmetry": "B1g", "relative_intensity": null, "raman_active": true, "kinetic_energy": "O 99%", "motion": "bends GeO₄ groups"}, {"frequency_cm-1": 289, "symmetry": "B1u (∥ c)", "relative_intensity": 9, "raman_active": false, "kinetic_energy": "O 74%", "motion": "turns GeO₄ groups"}, {"frequency_cm-1": 290, "symmetry": "Ag", "relative_intensity": null, "raman_active": true, "kinetic_energy": "O 90%", "motion": "turns GeO₄ groups"}, {"frequency_cm-1": 292, "symmetry": "B2g", "relative_intensity": null, "raman_active": true, "kinetic_energy": "O 92%", "motion": "turns GeO₄ groups"}, {"frequency_cm-1": 296, "symmetry": "B2u (∥ b)", "relative_intensity": 10, "raman_active": false, "kinetic_energy": "O 95%", "motion": "turns GeO₄ groups"}, {"frequency_cm-1": 305, "symmetry": "B3u (∥ a)", "relative_intensity": 30, "raman_active": false, "kinetic_energy": "O 78%"}, {"frequency_cm-1": 312, "symmetry": "Au", "relative_intensity": null, "raman_active": false, "kinetic_energy": "O 94%"}, {"frequency_cm-1": 318, "symmetry": "Au", "relative_intensity": null, "raman_active": false, "kinetic_energy": "O 67%, Ge 23%", "motion": "bends GeO₄ groups"}, {"frequency_cm-1": 318, "symmetry": "B2u (∥ b)", "relative_intensity": 34, "raman_active": false, "kinetic_energy": "O 72%, Ge 25%", "motion": "bends GeO₄ groups"}, {"frequency_cm-1": 364, "symmetry": "B3g", "relative_intensity": null, "raman_active": true, "kinetic_energy": "O 92%", "motion": "stretches Ho–O"}, {"frequency_cm-1": 368, "symmetry": "Ag", "relative_intensity": null, "raman_active": true, "kinetic_energy": "O 94%", "motion": "bends GeO₄ groups"}, {"frequency_cm-1": 372, "symmetry": "B3u (∥ a)", "relative_intensity": 52, "raman_active": false, "kinetic_energy": "O 79%, Ge 18%", "motion": "bends GeO₄ groups"}, {"frequency_cm-1": 376, "symmetry": "B1g", "relative_intensity": null, "raman_active": true, "kinetic_energy": "O 81%", "motion": "stretches Ho–O"}, {"frequency_cm-1": 380, "symmetry": "B2g", "relative_intensity": null, "raman_active": true, "kinetic_energy": "O 93%", "motion": "bends GeO₄ groups"}, {"frequency_cm-1": 385, "symmetry": "B2u (∥ b)", "relative_intensity": 64, "raman_active": false, "kinetic_energy": "O 97%", "motion": "bends GeO₄ groups"}, {"frequency_cm-1": 396, "symmetry": "B1u (∥ c)", "relative_intensity": 25, "raman_active": false, "kinetic_energy": "O 88%", "motion": "bends GeO₄ groups"}, {"frequency_cm-1": 412, "symmetry": "Au", "relative_intensity": null, "raman_active": false, "kinetic_energy": "O 99%", "motion": "stretches Ho–O"}, {"frequency_cm-1": 412, "symmetry": "B3g", "relative_intensity": null, "raman_active": true, "kinetic_energy": "O 88%", "motion": "bends GeO₄ groups"}, {"frequency_cm-1": 415, "symmetry": "Ag", "relative_intensity": null, "raman_active": true, "kinetic_energy": "O 81%, Ge 18%", "motion": "bends GeO₄ groups"}, {"frequency_cm-1": 422, "symmetry": "B3u (∥ a)", "relative_intensity": 1, "raman_active": false, "kinetic_energy": "O 79%, Ge 17%", "motion": "bends GeO₄ groups"}, {"frequency_cm-1": 423, "symmetry": "B1u (∥ c)", "relative_intensity": 0, "raman_active": false, "kinetic_energy": "O 88%", "motion": "bends GeO₄ groups"}, {"frequency_cm-1": 430, "symmetry": "B1g", "relative_intensity": null, "raman_active": true, "kinetic_energy": "O 96%", "motion": "bends GeO₄ groups"}, {"frequency_cm-1": 447, "symmetry": "B2g", "relative_intensity": null, "raman_active": true, "kinetic_energy": "O 80%", "motion": "bends GeO₄ groups"}, {"frequency_cm-1": 461, "symmetry": "B1u (∥ c)", "relative_intensity": 69, "raman_active": false, "kinetic_energy": "O 82%, Ge 16%", "motion": "bends GeO₄ groups"}, {"frequency_cm-1": 466, "symmetry": "Ag", "relative_intensity": null, "raman_active": true, "kinetic_energy": "O 84%, Ge 16%", "motion": "bends GeO₄ groups"}, {"frequency_cm-1": 517, "symmetry": "B3u (∥ a)", "relative_intensity": 26, "raman_active": false, "kinetic_energy": "O 87%", "motion": "bends GeO₄ groups"}, {"frequency_cm-1": 546, "symmetry": "B2g", "relative_intensity": null, "raman_active": true, "kinetic_energy": "O 87%", "motion": "bends GeO₄ groups"}, {"frequency_cm-1": 647, "symmetry": "Au", "relative_intensity": null, "raman_active": false, "kinetic_energy": "O 84%, Ge 16%", "motion": "stretches Ge–O antisymmetrically"}, {"frequency_cm-1": 648, "symmetry": "B1g", "relative_intensity": null, "raman_active": true, "kinetic_energy": "O 83%, Ge 16%", "motion": "stretches Ge–O antisymmetrically"}, {"frequency_cm-1": 649, "symmetry": "B2u (∥ b)", "relative_intensity": 100, "raman_active": false, "kinetic_energy": "O 86%", "motion": "stretches Ge–O antisymmetrically"}, {"frequency_cm-1": 649, "symmetry": "B3g", "relative_intensity": null, "raman_active": true, "kinetic_energy": "O 86%", "motion": "stretches Ge–O antisymmetrically"}, {"frequency_cm-1": 708, "symmetry": "Ag", "relative_intensity": null, "raman_active": true, "kinetic_energy": "O 85%", "motion": "stretches Ge–O antisymmetrically"}, {"frequency_cm-1": 712, "symmetry": "B2g", "relative_intensity": null, "raman_active": true, "kinetic_energy": "O 85%, Ge 15%", "motion": "stretches Ge–O antisymmetrically"}, {"frequency_cm-1": 733, "symmetry": "B1u (∥ c)", "relative_intensity": 18, "raman_active": false, "kinetic_energy": "O 89%", "motion": "stretches Ge–O"}, {"frequency_cm-1": 733, "symmetry": "B3u (∥ a)", "relative_intensity": 68, "raman_active": false, "kinetic_energy": "O 91%", "motion": "stretches Ge–O"}, {"frequency_cm-1": 763, "symmetry": "Ag", "relative_intensity": null, "raman_active": true, "kinetic_energy": "O 84%, Ge 16%", "motion": "stretches Ge–O antisymmetrically"}, {"frequency_cm-1": 770, "symmetry": "B3u (∥ a)", "relative_intensity": 42, "raman_active": false, "kinetic_energy": "O 84%, Ge 16%", "motion": "stretches Ge–O antisymmetrically"}, {"frequency_cm-1": 778, "symmetry": "B1u (∥ c)", "relative_intensity": 54, "raman_active": false, "kinetic_energy": "O 93%", "motion": "stretches Ge–O"}, {"frequency_cm-1": 782, "symmetry": "B2g", "relative_intensity": null, "raman_active": true, "kinetic_energy": "O 97%", "motion": "stretches Ge–O"}, {"frequency_cm-1": 790, "symmetry": "Ag", "relative_intensity": null, "raman_active": true, "kinetic_energy": "O 97%", "motion": "stretches Ge–O"}, {"frequency_cm-1": 792, "symmetry": "B3u (∥ a)", "relative_intensity": 9, "raman_active": false, "kinetic_energy": "O 94%", "motion": "stretches Ge–O"}, {"frequency_cm-1": 803, "symmetry": "B2g", "relative_intensity": null, "raman_active": true, "kinetic_energy": "O 86%", "motion": "stretches Ge–O antisymmetrically"}, {"frequency_cm-1": 844, "symmetry": "B1u (∥ c)", "relative_intensity": 8, "raman_active": false, "kinetic_energy": "O 83%, Ge 16%", "motion": "stretches Ge–O antisymmetrically"}]}, "ground_state": {"method": "r²SCAN", "program": "our DFT code", "energy_above_hull_meV_per_atom": 0, "magnetic_order_without_4f_moments": "none"}, "notes_on_the_results": {"notes": ["The Born charges, as means over directions and each element's atoms, are 1.06 for Na, 3.76 for Ho, 3.08 for Ge and −1.97 for O. A line's dipole needn't follow from the mean Born charges, since their principal values run from −3.08 to −1.26 for O."]}, "run_times": {"this_property": ["Our DFT code, r²SCAN DFPT Γ-point phonons, permittivity and Born charges with their ground state (28 atoms, 24 k-points, 96-point k-mesh for the field's response in a reduced basis): 13 min on 16 vCPUs (Intel Xeon)."]}}